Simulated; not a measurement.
{"formula": "Cs5Au3H", "space_group": "I4/mcm", "property": "relaxed structure and formation energy", "method": {"name": "r²SCAN", "program": "our DFT code", "known_error": "On alloys and other crystals with few anions or none in our tests, it missed measured formation enthalpies by 0.05 eV per atom and volumes by 1.5% on average. Its competing phases and elements may have used any of our builds. Put on one zero, their energies agreed within 0.13 meV per atom in nine of ten, but about one magnetic run in fifty ended in another state."}, "notes": ["A learned potential took the relaxation's first steps, and DFT finished it. No distortion of lower symmetry was looked for, except any that an order of spins or orbitals brings, so the crystal may be unstable against one.", "The values with spin–orbit coupling rest on a further run, with no atom moved. All the others leave it out. In our tests on six compounds, our DFT code and VASP differed by 0.01 eV per atom on average in the coupling's effect on the formation energy.", "The hull is built from a list of measured and predicted phases of these elements, in the same method. Most of those were relaxed by a learned potential and then loosely by DFT, which in a few left the potential's cell as it was.", "In our tests the cohesive energies of 22 transition metals missed by 0.4 eV per atom on average, and a compound carries its elements' errors in proportion.", "The states at the Fermi level are averaged over about 0.1 eV.", "A label such as Cs1 counts that element's sites, in the structure's order.", "The formation energy is relative to bcc Cs, fcc Au and H₂ molecules.", "Our list of phases has no other structure of this formula, so none was compared."], "values": {"formation_energy_eV_per_atom": -0.282, "energy_above_hull_meV_per_atom": 28, "cohesive_energy_eV_per_atom": 2.06, "band_gap_eV": 0.0, "states_at_fermi_level_per_eV_per_atom": 0.43, "unenhanced_sommerfeld_coefficient_mJ_per_K2_per_mol_of_atoms": 1.01, "density_g_per_cm3": 5.56, "volume_Å3_per_atom": 41.68, "magnetic_order": "none", "formation_energy_with_spin_orbit_eV_per_atom": -0.253, "band_gap_with_spin_orbit_eV": 0.0, "states_at_fermi_level_with_spin_orbit_per_eV_per_atom": 0.45, "dimensions_of_bonding": 3, "is_polar": false, "nearest_neighbours_Å": {"Au–Au": 2.87, "Cs–H": 2.91, "Cs–Au": 3.71}, "neighbours": {"Cs1": "6 Au (4 at 3.72 and 2 at 4.44 Å) and 8 Cs at 4.27 Å", "Cs2": "1 H at 2.91 Å, 5 Au (2 at 3.71, 1 at 3.83 and 2 at 3.87 Å) and 3 Cs (1 at 4.21 and 2 at 4.27 Å)", "Au1": "10 Cs (8 at 3.87 and 2 at 4.44 Å)", "Au2": "1 Au at 2.87 Å and 8 Cs (4 at 3.71, 2 at 3.72 and 2 at 3.83 Å)", "H": "4 Cs at 2.91 Å [HCs₄ tetrahedron, angles 101 to 114°]"}, "lowest_mixture_of_other_formulas": [{"formula": "Cs5Au4", "space_group": "Pnma", "share_of_atoms": 0.75, "formation_energy_eV_per_atom": -0.335, "structure_is_by_analogy": true}, {"formula": "CsH", "space_group": "Fm-3m", "share_of_atoms": 0.222, "formation_energy_eV_per_atom": -0.26, "structure_is_from": "the Materials Project"}, {"formula": "Cs", "share_of_atoms": 0.028}], "energy_above_that_mixture_meV_per_atom": 28}, "structure": {"cell": {"a": 9.193, "c": 17.755}, "sites": [["Cs", "4c", 0, 0, 0], ["Cs", "16l", 0.1728, 0.6728, 0.1457], ["Au", "4a", 0, 0, 0.25], ["Au", "8h", 0.3898, 0.8898, 0], ["H", "4b", 0, 0.5, 0.25]], "relaxed_in": "r²SCAN", "before_relaxation": {"source": "a calculated one from the Alexandria database", "space_group": "I4/mcm", "cell": {"a": 9.34, "c": 17.935}, "sites": [["Cs", "4c", 0, 0, 0], ["Cs", "16l", 0.1689, 0.6689, 0.1459], ["Au", "4a", 0, 0, 0.25], ["Au", "8h", 0.3885, 0.8885, 0], ["H", "4b", 0, 0.5, 0.25]]}}, "notes_on_the_results": {"notes": ["The relaxed crystal is itself among the listed phases, one from Alexandria.", "No lower state came from starting with parallel spins."]}, "run_times": {"relaxation_and_ground_state": ["The learned potential PET-MAD, first guess at the structure, which DFT may not use (18 atoms): 14 s on 4 vCPUs (AMD EPYC).", "Our DFT code, r²SCAN single point, 2 runs (18 atoms): 22 s (16 k-points, spin-polarised) and 27 s (75 k-points, light settings) on 4 vCPUs (Intel Xeon).", "Our DFT code, r²SCAN single point, 2 runs (18 atoms, 75 k-points, spin-polarised, light settings): 12 to 14 s each on 16 vCPUs (Intel Xeon).", "Our DFT code, r²SCAN relaxation, 2 runs (18 atoms): 17 s (75 k-points, 5 steps) and 30 s (147 k-points, 2 steps) on 16 vCPUs (Intel Xeon).", "Our DFT code, r²SCAN single point with band energies (18 atoms, 75 k-points, bands at 38 k-points): 37 s on 16 vCPUs (Intel Xeon).", "Our DFT code, r²SCAN single point with density of states (18 atoms, 32 k-points, 256-point k-mesh for the density of states): 24 s on 16 vCPUs (Intel Xeon).", "Our DFT code, r²SCAN+SOC single point with density of states (18 atoms, 32 k-points, 256-point k-mesh for the density of states): 9.4 min on 16 vCPUs (Intel Xeon).", "Together these used 3.2 vCPU-hours."]}}